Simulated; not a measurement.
{"formula": "RbPdPuS3", "space_group": "P2_1/m", "property": "relaxed structure and formation energy", "method": {"name": "r²SCAN+rVV10", "program": "dft", "known_error": "On compounds of Pa to Cm in our tests, with or without rVV10, it missed over 50 measured formation enthalpies by 0.07 to 0.08 eV per atom and 147 volumes by 2.2% on average."}, "notes": ["A learned potential took the relaxation's first steps, and DFT finished it. No distortion of lower symmetry was looked for, except any that an order of spins or orbitals brings, so the crystal may be unstable against one.", "The values with spin–orbit coupling rest on a further run, with no atom moved and the spins started along c. All the others leave it out. With Pa to Cm we haven't tested the coupling's effect on the formation energy against measurement, and it can differ much between functionals and between programs.", "The hull is built from a list of measured and predicted phases of these elements, in the same method. Most of those were relaxed by a learned potential and then loosely by DFT, which in a few left the potential's cell as it was.", "In our tests the cohesive energies of 22 transition metals missed by 0.4 eV per atom on average, and a compound carries its elements' errors in proportion.", "In our tests the cohesive energies of Th to Cm missed by up to 1 eV per atom.", "The density takes Pu's mass number as 244.", "The states at the Fermi level are averaged over about 0.1 eV.", "A label such as S1 counts that element's sites, in the structure's order.", "Our list of phases has no other structure of this formula, so none was compared.", "A partly filled 5f shell has several states in r²SCAN, and a calculation can end in one that is up to 0.1 eV per atom above the lowest, with another gap and another ranking of the magnetic orders.", "The moments on plutonium are the spins alone, without the orbital moment, which opposes the spin and is usually as large or larger. The real moments on plutonium, and their order, may be quite different, or they may vanish. With five 5f electrons plutonium's real moment is about 1 μB at most, and with six it is zero, so a larger spin here doesn't mean a larger real moment.", "Plutonium has no stable isotope, so this crystal is radioactive.", "r²SCAN+rVV10 can give a metal moments that are too large, or that the real one lacks, and can choose the wrong order."], "caution": "Some of these results are doubtful; see the notes after them.", "structure": {"cell": {"a": 8.649, "b": 4.099, "c": 9.354, "beta": 108.32}, "sites": [["Rb", "2e", 0.2063, 0.25, 0.2459], ["Pd", "2e", 0.0909, 0.25, 0.5808], ["Pu", "2e", 0.6828, 0.25, 0.151], ["S", "2e", 0.1244, 0.25, 0.8674], ["S", "2e", 0.5307, 0.25, 0.8463], ["S", "2e", 0.7949, 0.25, 0.4554]], "relaxed_in": "r²SCAN+rVV10", "before_relaxation": {"source": "a calculated one from the Alexandria database", "space_group": "P2_1/m", "cell": {"a": 8.808, "b": 4.098, "c": 9.498, "beta": 108.94}, "sites": [["Rb", "2e", 0.2048, 0.25, 0.2434], ["Pd", "2e", 0.0891, 0.25, 0.5876], ["Pu", "2e", 0.678, 0.25, 0.1518], ["S", "2e", 0.132, 0.25, 0.8647], ["S", "2e", 0.5318, 0.25, 0.8517], ["S", "2e", 0.7926, 0.25, 0.449]]}}, "values": {"formation_energy_eV_per_atom": -1.377, "energy_above_hull_meV_per_atom": 93, "cohesive_energy_eV_per_atom": 4.41, "band_gap_eV": 0.0, "states_at_fermi_level_per_eV_per_atom": 0.28, "unenhanced_sommerfeld_coefficient_mJ_per_K2_per_mol_of_atoms": 0.65, "density_g_per_cm3": 5.61, "volume_Å3_per_atom": 26.24, "magnetic_order": "ferromagnetic", "kind_of_order_is_decided_in_this_method": false, "net_moment_μB_per_formula_unit": 3.97, "formation_energy_with_spin_orbit_eV_per_atom": -1.385, "band_gap_with_spin_orbit_eV": 0.0, "states_at_fermi_level_with_spin_orbit_per_eV_per_atom": 0.27, "dimensions_of_bonding": 3, "is_polar": false, "nearest_neighbours_Å": {"Pd–S": 2.35, "Pu–S": 2.68, "Rb–S": 3.37}, "neighbours": {"Rb": "7 S at 3.37 to 3.47 Å", "Pd": "4 S (2 at 2.35, 1 at 2.46 and 1 at 2.60 Å), 2 Pd at 2.73 Å and 2 Pu at 3.35 Å [PdS₄ tetrahedron, uneven bonds, angles 103 to 122°]", "Pu": "6 S at 2.68 to 2.76 Å and 2 Pd at 3.35 Å [PuS₆ octahedron, angles 82 to 100°]", "S1": "1 Pd at 2.60 Å, 2 Pu at 2.68 Å and 3 Rb (1 at 3.39 and 2 at 3.41 Å)", "S2": "3 Pu (1 at 2.74 and 2 at 2.76 Å) and 2 Rb at 3.37 Å", "S3": "3 Pd (2 at 2.35 and 1 at 2.46 Å), 1 Pu at 2.70 Å and 2 Rb at 3.47 Å"}, "shortest_distances_of_other_pairs_Å": {"Rb–Pd": 3.57}, "lowest_mixture_of_other_formulas": [{"formula": "RbPuS2", "space_group": "R-3m", "share_of_atoms": 0.444, "formation_energy_eV_per_atom": -1.953, "structure_is_by_analogy": true}, {"formula": "Rb2Pd3PuS6", "space_group": "Fmmm", "share_of_atoms": 0.333, "formation_energy_eV_per_atom": -1.119, "structure_is_by_analogy": true}, {"formula": "Pd3PuS4", "space_group": "Pm-3n", "share_of_atoms": 0.222, "formation_energy_eV_per_atom": -1.029, "structure_is_from": "Alexandria"}], "energy_above_that_mixture_meV_per_atom": 93}, "notes_on_the_results": {"notes": ["Another state ties with parallel spins, which are shown by convention.", "Through its 4 S, Pd shares edges with 2 Pd and 2 Pu, and corners with 2 Pd (Pd–S–Pd 122°) and 1 Pu. Through its 6 S, Pu shares edges with 2 Pd and 4 Pu, and a corner with 1 Pd. That count leaves out Rb.", "The formation energy is relative to bcc Rb, fcc Pd (ferromagnetic in r²SCAN+rVV10, unlike the real metal; the moments lower that metal by about 10 meV per Pd atom), distorted δ-Pu (not its usual form, antiferromagnetic in r²SCAN+rVV10, unlike the real metal) and orthorhombic S₈.", "The magnetic order is undecided, since the lowest states are too close to rank with confidence.", "Its electrons could fill whole bands, but these overlap the next by at least 1.09 eV. r²SCAN puts the filled 5f levels of plutonium too high and the empty ones too low, which can close a gap, and then makes its magnetic order unreliable."]}, "run_times": {"relaxation_and_ground_state": ["The learned potential PET-OMat, first guess at the structure, which DFT may not use (12 atoms): 9 s on 4 vCPUs (AMD EPYC).", "r²SCAN+rVV10 single point (12 atoms, 36 k-points, spin-polarised): 2.2 min on 4 vCPUs (Intel Xeon).", "r²SCAN+rVV10 single point, 16 runs (spin-polarised): from 45 s (12 atoms, 160 k-points, light settings) to 6.2 min (48 atoms, 40 k-points, light settings) on 16 vCPUs (Intel Xeon), summing to 30 min.", "r²SCAN+rVV10 single point (24 atoms, 144 k-points, spin-polarised): 15 min on 32 vCPUs (Intel Xeon).", "r²SCAN+rVV10 relaxation, 3 runs (spin-polarised): from 4.7 min (12 atoms, 120 k-points, 8 steps) to 6.6 min (24 atoms, 36 k-points, 6 steps) on 16 vCPUs (Intel Xeon), summing to 17 min.", "r²SCAN+rVV10 single point with band energies (12 atoms, 288 k-points, bands at 213 k-points, spin-polarised): 2.2 min on 16 vCPUs (Intel Xeon).", "r²SCAN+rVV10 single point with density of states (12 atoms, 72 k-points, 576-point k-mesh for the density of states, spin-polarised): 94 s on 16 vCPUs (Intel Xeon).", "r²SCAN+rVV10+SOC single point with density of states (12 atoms, 72 k-points, 576-point k-mesh for the density of states): 8.1 min on 16 vCPUs (Intel Xeon).", "Together these used 24 vCPU-hours."]}}